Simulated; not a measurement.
{"formula": "Hf2Pt", "space_group": "Fd-3m", "property": "orbital make-up of the electronic states", "method": {"name": "r²SCAN, with Löwdin's projections of the states", "program": "our DFT code", "known_error": "In our tests on 61 crystals, our DFT code and VASP agreed within 0.05 eV on a centre and 1 point on a share nine times in ten, but another choice of orbitals often changes a share by 10 to 60% of itself, and typically moves a centre by 0.1 eV, or by 0.3 for an early metal's d and 0.7 for a metal's p."}, "notes": ["Our DFT code projects the states on free atoms' orbitals, made orthogonal by Löwdin's method, and our own script averages over energy, so counts and shares are approximate.", "A shell's centre is the mean energy of the middle 80% of its filled states, over all its element's atoms, and its marks are the means around their 10% and 90% points. Its count includes its share of the bonds, so a formally empty shell has one too.", "Energies are from the valence-band top, and states are counted down to −12 eV, or −17 for Hf 5d. A shell may have gaps between its marks, so its centre is a mean and needn't be a level. Weight in a distant band can pull a mark far out, and the centre too.", "The shares of the highest filled and the lowest empty state are means over any states that are degenerate with them. Those within 0.3 eV can differ, since a flatter band nearby can outweigh that state.", "The rest of the states lies in shells that aren't named, such as most elements' outer s, or in no orbital, as between the atoms. Most metals' empty p shells aren't projected on, so their neighbours' counts and shares take in part of that weight.", "The remaining notes are on the crystal's structure and ground state.", "The ground state's band edges weren't searched for again with spin–orbit coupling, so its gap with that may be too wide. The ground state's two gaps alone don't show whether spin–orbit coupling has inverted the bands.", "In an intermetallic compound, boride, carbide or silicide of a transition metal, the gap in r²SCAN can be too wide as well as too narrow."], "caution": "The crystal's structure or ground state is in some doubt; see the notes after the results.", "structure": {"origin_choice": 2, "cell": {"a": 12.448}, "sites": [["Hf", "16c", 0, 0, 0], ["Hf", "48f", 0.4385, 0.125, 0.125], ["Pt", "32e", 0.2232, 0.2232, 0.2232]], "relaxed_in": "r²SCAN", "starting_structure": "a calculated one from the Materials Cloud three-dimensional crystals database, as copied in the data set Massive Atomic Diversity"}, "values": {"filled_shells": {"Hf 5d": {"electrons_per_atom": 3.0, "centre_eV": -2.5, "lower_mark_eV": -5.3, "upper_mark_eV": -0.4}, "Pt 5d": {"electrons_per_atom": 8.7, "centre_eV": -4.42, "lower_mark_eV": -5.4, "upper_mark_eV": -3.0}}, "shares_within_0.3_eV_of_the_valence_band_top_percent": {"Hf 5d": 71, "Pt 5d": 6, "the rest": 23}, "shares_within_0.3_eV_of_the_conduction_band_bottom_percent": {"Hf 5d": 84, "Pt 5d": 10, "the rest": 5}, "shares_of_the_highest_filled_state_percent": {"Hf 5d": 77, "Pt 5d": 10, "the rest": 13}, "shares_of_the_lowest_empty_state_percent": {"Hf 5d": 88, "Pt 5d": 10, "the rest": 3}}, "ground_state": {"method": "r²SCAN", "program": "our DFT code", "energy_above_hull_meV_per_atom": 0, "magnetic_order": "none"}, "notes_on_the_results": {"notes": ["These states are calculated without spin–orbit coupling, which would split Hf 5d and Pt 5d, and could mix or swap the make-up of the band edges.", "The remaining notes are on the crystal's structure and ground state.", "Only estimates put some other structures of this formula higher, so one may still be lower. They rest partly on a stored DFT result in ABINIT's r²SCAN, shifted by a fit to the scale of our DFT code's r²SCAN, and partly on a structure that a learned potential relaxed, and DFT didn't."]}, "run_times": {"this_property": ["Our DFT code, r²SCAN single point with density of states (24 atoms, 5×5×5 k-mesh, 8×8×8 k-mesh for the density of states): 62 s on 16 vCPUs (AMD EPYC)."]}}